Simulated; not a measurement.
{"formula": "Sc8InAl2", "space_group": "Immm", "property": "altermagnetism and spin splitting", "method": {"name": "r²SCAN", "program": "our DFT code", "known_error": "Its classing of a given order agreed with a second analysis for all 137 antiferromagnets in our tests, so it is as sure as the calculated order and structure."}, "notes": ["The remaining notes are on the crystal's structure and ground state.", "r²SCAN can give a metal moments that are too large, or that the real one lacks, and can choose the wrong order."], "values": {"is_altermagnet": false, "largest_spin_moment_within_a_sphere_μB": 0.51}, "structure": {"cell": {"a": 4.708, "b": 7.562, "c": 14.042}, "sites": [["Sc", "4g", 0, 0.3011, 0], ["Sc", "4i", 0, 0, 0.1514], ["Sc", "8l", 0, 0.2155, 0.3429], ["In", "2b", 0, 0.5, 0.5], ["Al", "4j", 0.5, 0, 0.3078]], "relaxed_in": "r²SCAN", "starting_structure": "a calculated one from the Alexandria database"}, "ground_state": {"method": "r²SCAN", "program": "our DFT code", "energy_above_hull_meV_per_atom": 80, "magnetic_order": "antiferromagnetic"}, "repeats": [{"of": "an analysis of altermagnetism", "report": ["VASP calculated it again in r²SCAN, from its magnetic order and with no atom moved. The largest moment in an atom's sphere is 0.51 μB, where it was 0.51.", "Spin symmetry: it isn't an altermagnet, since a translation takes one spin's atoms to the other's, which makes the two spins' bands the same at every k-point. None of the orders that the ground state searched is one.", "VASP made no search of its own for magnetic orders."], "run_times": {"this_calculation": ["VASP, r²SCAN single point (22 atoms, 12 k-points, spin-polarised, light settings): 30 min on 4 vCPUs (AMD EPYC).", "VASP, r²SCAN single point (22 atoms, 96 k-points, spin-polarised): 65 min on 16 vCPUs (AMD EPYC).", "Together these used 19 vCPU-hours."]}}], "notes_on_the_results": {"notes": ["In the calculated order, spins are parallel out to 3.12 Å, and opposed in all of the Sc2–Sc3 pairs at 3.14 Å and in none at 3.19 Å. An element's sites are numbered as they come in the structure. The real crystal's pattern can be another.", "It isn't an altermagnet, since a translation takes one spin's atoms to the other's, which makes the two spins' bands the same at every k-point. None of the orders that were searched is one."]}}